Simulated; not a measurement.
{"material": "amorphous Sn₈Te₈₅S₇", "family": "selector and phase-change alloys", "design": {"base": "Te", "second": "Sn", "second_percent": 8, "third": "S", "third_percent": 7, "fourth": null, "fourth_percent": 0}, "nominal_atomic_percent": {"S": 7.0, "Sn": 8.0, "Te": 85.0}, "method": "One cell of this glass, which learned potentials quenched from the melt and DFT then relaxed. One cell's values scatter about the glass's. The melts were cooled under a load, which was chosen to bring six trial glasses near their measured densities. So fast a quench leaves more disorder than a real glass has, and the composition may really crystallise or unmix. VASP then calculated the cells in r²SCAN+rVV10 at one k-point, without spin. A learned potential proposes how the ions follow a strain or a field, and directions in which it slides are pinned. That can leave one cell's modulus a fifth too high. The moduli are Voigt's averages, an upper bound. Neighbours are counted within 0.4 Å of the sum of their covalent radii but not across four-membered rings, and their means are over the atoms. The mean bond length averages each kind of bond's median. The formation energy is from the elements' crystals and molecules, with no correction. The electrons' responses are plain r²SCAN's. The spectrum is of independent electrons on a finer mesh, with the empty bands raised by HSE06's shift. Tauc's line is fitted where α is 100,000 to 400,000 per cm. The index is at 1550 nm, from that spectrum alone. The index leaves out the defects' absorption, below the Tauc gap or under 0.25 eV in r²SCAN. A nearly gapless cell's index can be a fifth from the others'.", "check_against_measurements": {"summary": "Against measurements on chalcogenide films and glasses, this method's mean error, and its root-mean-square error in a change, were: density 3% low and 4% (32 cases, and 1 with no value); Young's modulus 14% low and 20% (32 cases); index 7% high and 11% (18 cases); dielectric constant κ 4% high and 24% (8 cases, and 2 with no value); Tauc gap 22% low and 29% (27 cases). Over amorphous materials of all sorts, they were 1% high and 2% for 50 bond lengths, and 1% high and 13% for 53 coordination numbers. Between like materials the Tauc gap did no better than predicting no change. There were too few cases to judge dielectric constant κ. No formation energy or thermal conductivity was compared.", "properties": {"density": {"bar": "met", "least_change_taken_as_resolved": "10%"}, "Young's modulus": {"bar": "missed, with an error in a change of 20%, against a bar of 13% and 44% for predicting no change", "least_change_taken_as_resolved": "22%"}, "refractive index": {"bar": "missed, with an error in a change of 11%, against a bar of 3.5% and 22% for predicting no change", "least_change_taken_as_resolved": "13%"}, "mean bond length": {"bar": "missed, with an error in a change of 2.7% among films, against a bar of 2% and 22% for predicting no change", "least_change_taken_as_resolved": "4%"}, "mean coordination number": {"bar": "missed, with an error in a change of 13% (15% among films), against a bar of 10% and 69% for predicting no change", "least_change_taken_as_resolved": "17%"}}, "failed": {"Tauc gap, between like materials": "an error in a change of 29%, against a bar of 9% and 24% for predicting no change"}}, "atoms_in_the_cell": {"S": 7, "Sn": 8, "Te": 85}, "density_g_per_cm3": 5.702, "youngs_modulus_gpa": 21.242, "mean_coordination": 2.48, "mean_bond_length_angstrom": 2.85, "formation_energy_ev_per_atom": 0.05, "refractive_index": 5.408, "tauc_gap_ev": 0.402, "bulk_modulus_gpa": 17.798, "shear_modulus_gpa": 8.163, "hse06_gap_between_levels_at_gamma_ev": 0.635, "failures": ["It gave no response to a field. Its Born charges missed their sum rule by over 0.1 e an atom, as a stalled run's can, and it is left out."], "structure_from_the_learned_potential": {"cubic_cell_side_angstrom": 15.041, "positions_angstrom": {"S": [[6.721, 5.36, 14.381], [4.679, 12.369, 7.946], [8.086, 11.87, 9.115], [5.883, 5.706, 4.603], [5.848, 1.94, 12.257], [2.365, 4.968, 4.095], [4.164, 6.803, 1.64]], "Sn": [[7.039, 0.271, 13.594], [6.345, 5.377, 1.965], [6.121, 13.184, 10.22], [4.444, 14.469, 6.317], [2.521, 4.798, 1.521], [4.545, 3.467, 4.661], [3.804, 7.077, 4.235], [6.79, 11.376, 7.175]], "Te": [[4.758, 4.792, 10.739], [3.044, 9.535, 1.096], [10.073, 3.376, 12.672], [7.796, 0.184, 2.719], [6.947, 8.776, 6.247], [14.394, 14.929, 1.129], [13.546, 1.697, 6.863], [8.028, 7.787, 2.027], [7.265, 11.465, 0.935], [3.236, 0.011, 2.443], [3.124, 7.389, 7.016], [10.154, 8.405, 13.721], [11.373, 13.303, 9.598], [12.054, 7.533, 5.893], [1.938, 12.048, 0.817], [12.727, 1.029, 12.573], [1.409, 1.382, 9.244], [9.928, 10.199, 3.761], [13.471, 11.386, 6.281], [8.991, 14.476, 11.821], [5.168, 10.892, 11.947], [10.064, 6.255, 9.707], [10.75, 14.909, 7.409], [4.967, 2.892, 1.863], [14.301, 5.72, 8.688], [9.949, 10.534, 11.737], [2.028, 5.474, 10.077], [8.396, 4.608, 6.878], [0.197, 12.286, 8.554], [10.011, 11.75, 1.273], [0.278, 2.01, 12.714], [1.309, 8.832, 3.271], [8.564, 1.647, 0.47], [12.777, 8.352, 8.76], [13.292, 9.992, 11.097], [3.765, 2.403, 13.431], [11.082, 10.333, 7.494], [13.834, 0.866, 4.07], [5.146, 13.423, 14.385], [0.576, 12.842, 4.409], [13.865, 14.116, 10.374], [10.806, 12.826, 13.381], [2.555, 13.866, 10.659], [0.964, 9.299, 10.502], [6.312, 7.158, 9.967], [6.954, 8.987, 14.715], [13.144, 12.035, 1.984], [0.151, 6.977, 1.148], [7.722, 2.337, 4.981], [12.124, 4.774, 14.058], [13.119, 10.719, 14.565], [2.818, 14.671, 13.299], [9.693, 5.997, 4.493], [12.65, 9.634, 3.696], [0.627, 2.337, 0.427], [12.523, 7.198, 12.675], [10.203, 6.294, 0.859], [8.883, 8.765, 9.504], [10.897, 2.881, 9.449], [0.892, 8.974, 6.612], [4.453, 12.765, 3.459], [11.191, 3.593, 6.758], [8.432, 5.465, 11.882], [1.657, 8.464, 12.97], [4.572, 9.282, 9.788], [7.606, 12.91, 4.948], [14.151, 5.792, 5.116], [7.216, 0.53, 7.806], [7.836, 2.78, 9.252], [4.378, 3.929, 7.647], [10.367, 12.753, 5.559], [8.852, 3.921, 2.835], [13.601, 5.168, 2.538], [11.729, 0.797, 0.714], [1.322, 14.278, 6.76], [4.433, 5.502, 13.612], [13.493, 3.799, 10.421], [2.186, 1.445, 4.665], [5.532, 9.479, 3.965], [1.091, 5.701, 12.654], [4.24, 1.377, 8.766], [0.429, 11.876, 13.573], [11.012, 0.689, 3.489], [0.916, 3.2, 7.017], [2.596, 10.939, 5.05]]}}, "structure_relaxed_by_dft": {"cubic_cell_side_angstrom": 15.183, "positions_angstrom": {"S": [[6.781, 5.675, 14.451], [4.619, 12.376, 8.064], [8.076, 11.863, 9.151], [5.871, 5.664, 4.499], [5.836, 2.052, 12.35], [2.398, 4.983, 3.982], [4.174, 6.876, 1.548]], "Sn": [[6.993, 0.36, 13.714], [6.38, 5.471, 1.882], [6.121, 13.167, 10.342], [4.317, 14.456, 6.415], [2.48, 4.881, 1.407], [4.507, 3.469, 4.474], [3.824, 7.131, 4.166], [6.736, 11.458, 7.219]], "Te": [[4.921, 5.058, 10.946], [3.039, 9.584, 0.995], [10.501, 3.282, 12.813], [7.997, 0.284, 2.761], [6.973, 8.819, 6.3], [14.735, 14.98, 1.295], [13.609, 1.727, 7.179], [8.146, 7.851, 2.086], [7.283, 11.543, 0.96], [3.667, 14.992, 2.381], [3.209, 7.482, 6.964], [9.9, 8.535, 13.772], [11.535, 13.505, 9.84], [12.066, 7.541, 6.007], [1.913, 12.121, 0.705], [12.973, 0.937, 12.84], [1.593, 1.366, 9.359], [10.117, 10.307, 3.808], [13.726, 11.511, 6.542], [8.792, 14.671, 11.777], [5.191, 10.912, 12.051], [10.62, 6.37, 10.182], [10.83, 15.168, 7.706], [4.973, 2.971, 1.697], [14.682, 5.447, 8.508], [9.674, 10.873, 12.113], [2.185, 5.664, 10.137], [8.48, 4.813, 6.884], [0.472, 12.361, 8.816], [10.023, 11.891, 1.336], [0.225, 2.242, 12.964], [1.37, 8.878, 3.192], [8.713, 1.613, 0.37], [13.256, 8.025, 8.565], [12.633, 10.235, 11.384], [3.814, 2.538, 13.551], [11.075, 10.776, 7.406], [13.991, 0.91, 4.482], [5.069, 13.655, 14.465], [0.748, 12.854, 4.695], [14.089, 14.163, 10.682], [10.493, 13.246, 13.584], [2.561, 13.976, 10.917], [0.139, 9.382, 10.606], [6.673, 7.233, 10.139], [6.94, 9.031, 14.941], [13.269, 12.122, 2.055], [0.052, 7.046, 1.157], [7.701, 2.407, 4.695], [12.355, 4.819, 14.125], [13.04, 11.15, 14.624], [2.733, 15.008, 13.478], [9.707, 6.05, 4.461], [12.847, 9.829, 3.729], [0.741, 2.206, 0.597], [12.413, 7.642, 12.684], [10.23, 6.338, 0.8], [9.353, 8.736, 9.6], [10.837, 2.947, 9.536], [0.849, 8.915, 6.575], [4.707, 12.68, 3.634], [11.119, 3.616, 6.791], [8.736, 5.403, 12.086], [1.295, 8.778, 13.067], [4.805, 9.242, 9.905], [7.535, 12.988, 4.938], [14.028, 5.571, 5.171], [7.485, 0.636, 8.112], [7.903, 3.048, 9.366], [4.403, 3.781, 7.429], [10.497, 12.985, 5.698], [8.995, 4.063, 2.603], [13.739, 5.12, 2.539], [12.067, 0.553, 1.014], [1.32, 14.534, 7.111], [4.507, 5.794, 13.642], [13.762, 3.435, 10.172], [2.499, 1.253, 4.428], [5.724, 9.425, 3.925], [1.086, 5.988, 12.643], [4.608, 1.336, 8.711], [0.382, 11.986, 13.6], [11.279, 0.741, 3.783], [1.054, 3.032, 7.062], [2.581, 10.818, 5.215]]}}, "run_times": ["melt and quench on a learned NEP in LAMMPS, and an anneal on PET-MAD-S 1.6, 6 runs (100 atoms): 823 to 995 s each on 4 vCPUs (AMD EPYC).", "r²SCAN+rVV10 relaxation in VASP, 6 runs (100 atoms): 1,017 to 2,514 s each on 16 vCPUs (AMD EPYC, Intel Xeon).", "r²SCAN response to a field in VASP, with no result, 3 runs: 103 to 10,444 s each on 16 vCPUs (AMD EPYC, Intel Xeon).", "r²SCAN+rVV10 elastic constants in VASP, 5 runs (100 atoms): 1,126 to 1,966 s each on 16 vCPUs (AMD EPYC, Intel Xeon).", "HSE06 levels in VASP, 4 runs (100 atoms): 219 to 490 s each on 16 vCPUs (AMD EPYC, Intel Xeon).", "r²SCAN optical spectrum in VASP, 4 runs (100 atoms): 561 to 960 s each on 16 vCPUs (AMD EPYC).", "r²SCAN response to a field in VASP (100 atoms): 15,809 s on 16 vCPUs (AMD EPYC).", "r²SCAN+rVV10 elastic constants in VASP, with no result: 210 s on 16 vCPUs (AMD EPYC)."]}